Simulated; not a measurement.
{"formula": "K2CrHf2Se6", "space_group": "C2/m", "property": "orbital make-up of the electronic states", "method": {"name": "r²SCAN+rVV10, with Löwdin's projections of the states", "program": "our DFT code", "known_error": "In our tests on 61 crystals, our DFT code and VASP agreed within 0.05 eV on a centre and 1 point on a share nine times in ten, but another choice of orbitals often changes a share by 10 to 60% of itself, and typically moves a centre by 0.1 eV, or by 0.3 for an early metal's d and 0.7 for a metal's p."}, "notes": ["Our DFT code projects the states on free atoms' orbitals, made orthogonal by Löwdin's method, and our own script averages over energy, so counts and shares are approximate.", "A shell's centre is the mean energy of the middle 80% of its filled states, over all its element's atoms, and its marks are the means around their 10% and 90% points. Its count includes its share of the bonds, so a formally empty shell has one too.", "Energies are from the valence-band top, and states are counted down to −17 eV. A shell may have gaps between its marks, so its centre is a mean and needn't be a level. Weight in a distant band can pull a mark far out, and the centre too.", "The shares of the highest filled and the lowest empty state are means over any states that are degenerate with them. Those within 0.3 eV can differ, since a flatter band nearby can outweigh that state.", "The rest of the states lies in shells that aren't named, such as most elements' outer s, or in no orbital, as between the atoms. Most metals' empty p shells aren't projected on, so their neighbours' counts and shares take in part of that weight.", "These states are calculated without spin–orbit coupling, which would split Hf 5d and Se 4p.", "The remaining notes are on the crystal's structure and ground state.", "Without a U, the gap in r²SCAN+rVV10 of a compound with moments on an open d shell can be several times too narrow.", "r²SCAN+rVV10 can choose the wrong magnetic order, or give one to a crystal that really has none.", "r²SCAN puts the magnetic metals Cr, Fe and Co too low in energy beside many of their compounds, so this crystal's energy above the hull may be too high."], "structure": {"cell": {"a": 6.616, "b": 11.56, "c": 8.02, "beta": 105.7}, "sites": [["K", "4g", 0, 0.1621, 0], ["Cr", "2c", 0, 0, 0.5], ["Hf", "4h", 0, 0.3288, 0.5], ["Se", "4i", 0.2661, 0, 0.3132], ["Se", "8j", 0.2396, 0.1672, 0.6988]], "relaxed_in": "r²SCAN+rVV10", "starting_structure": "a calculated one from the Alexandria database"}, "values": {"filled_shells": {"K 3p": {"electrons_per_atom": 6.0, "centre_eV": -15.07, "lower_mark_eV": -15.2, "upper_mark_eV": -14.7}, "Cr 3d": {"electrons_per_atom": 4.7, "centre_eV": -2.25, "lower_mark_eV": -4.3, "upper_mark_eV": -0.6}, "Hf 5d": {"electrons_per_atom": 2.6, "centre_eV": null, "lower_mark_eV": null, "upper_mark_eV": -2.5}, "Se 4p": {"electrons_per_atom": 4.8, "centre_eV": -3.62, "lower_mark_eV": -5.2, "upper_mark_eV": -2.1}}, "shares_within_0.3_eV_of_the_valence_band_top_percent": {"Cr 3d": 50, "Se 4p": 29, "Hf 5d": 16, "the rest": 5}, "shares_within_0.3_eV_of_the_conduction_band_bottom_percent": {"Hf 5d": 48, "Cr 3d": 26, "Se 4p": 17, "the rest": 9}, "shares_of_the_highest_filled_state_percent": {"Cr 3d": 49, "Se 4p": 31, "Hf 5d": 16, "the rest": 5}, "shares_of_the_lowest_empty_state_percent": {"Hf 5d": 60, "Cr 3d": 15, "Se 4p": 15, "the rest": 11}}, "ground_state": {"method": "r²SCAN+rVV10", "program": "our DFT code", "energy_above_hull_meV_per_atom": 3, "magnetic_order": "antiferromagnetic"}, "notes_on_the_results": {"notes": ["Part of Hf 5d lies far down, among the s bands, which pull its lower mark down to −11.7 eV, and can pull its centre too, which comes out at −4.63 eV, so neither is given as a value.", "The highest energy at which K 3p holds most of the states is −14.89 eV, and the next band begins 0.15 eV above that."]}, "run_times": {"this_property": ["Our DFT code, r²SCAN+rVV10 single point with density of states (22 atoms, 80 k-points, 324-point k-mesh for the density of states, spin-polarised): 4.2 min on 16 vCPUs (Intel Xeon)."]}}